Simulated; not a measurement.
{"formula": "TiN", "space_group": "Fm-3m", "property": "the optical frequencies, with the atoms that move in each", "method": {"name": "lattice dynamics at Γ, starting from the crystal as relaxed in MS2", "program": "VASP 6.6.1", "run_in": "MS2", "as_run": ["VASP calculated the vibrations at Γ from displacements in MS2, for the relaxed crystal."], "in_general": "The harmonic frequencies at the zone centre of the primitive cell are calculated in the ground state's own method and magnetic order, for a metal or an insulator. They leave out the longitudinal shift, anharmonicity and the rest of the zone, so they can't show that a crystal is stable. Against 15 or more crystals' measurements, r²SCAN's and HSE06's highest frequency was typically 2 or 3% off, more if soft. Our DFT code gives the force constants, or VASP the forces on displaced atoms, from which our own scripts take them. The scripts impose the crystal's symmetry and the acoustic sum rule, and find the modes."}, "notes": ["VASP calculated the vibrations at Γ from displacements in MS2, for the relaxed crystal."], "values": {"lowest_optical_vibration_at_Γ_in_cm⁻¹": 546, "highest_vibration_at_Γ_without_the_longitudinal_shift_in_cm⁻¹": 546}, "structure": {"cell": {"a": 4.224}, "sites": [["Ti", "4a", 0, 0, 0], ["N", "4b", 0.5, 0.5, 0.5]], "relaxed_in": "MS2", "starting_structure": "a measured one from the Crystallography Open Database"}, "notes_on_the_results": {"notes": ["Optical vibrations at Γ in cm⁻¹: 546 (×3). Its kinetic energy is 77% N and 23% Ti.", "Each element's frequency in cm⁻¹, if one of its atoms moved in every primitive cell, all in step, with the other atoms held, as a root mean square over sites and directions: Ti 260 and N 481. That leaves out the forces between an atom and its own copies, the nearest 3.0 Å away, so an atom that moved alone could be far faster. The root mean square of all the frequencies at Γ, with the three acoustic ones as zero, is 386 cm⁻¹."]}, "run_times": {"this_calculation": ["VASP, MS2 forces in one displaced cell for Γ phonons, 2 runs (2 atoms, 22×22×22 k-mesh): 35 to 41 s each on 16 vCPUs (Intel Xeon)."]}}